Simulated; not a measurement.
{"film": "amorphous In–Ga–Zn oxide (In:Ga:Zn = 2:1:1)", "defect": "one added H", "method": "Plane-wave PAW DFT in VASP 6.6.1, with the potentials In_d, Ga_d_GW, Zn, O and H, at 450 eV, in a periodic amorphous cell of about 72 metal atoms, made self-consistent at the one k-point (¼, ¼, ¼). Each run begins with a rough one in PBEsol, which in a charged cell gives a BRMIX warning, as it starts from neutral atoms. Every run is a single point at a structure that r²SCAN relaxed in our DFT code, in a cell that a learned potential had quenched. A defect's structure is a minimum from a search about one site. It needn't be the lowest there, nor its charge the stable one. The cell has one defect for about 100 O, and a uniform background cancels any charge. Its O are matched to the perfect film's by the least movement, which also names any vacant site, and a distance from the defect is from the nearest of that site and its H. The O K edge is the absorption of X-rays by one O's 1s electron, in the dipole approximation, as the mean of three polarisations. The cell is made self-consistent, without spin, with a whole 1s electron or half of one taken from that O and from the cell, in the meta-GGA r²SCAN or LAK. With that density held, the empty levels are found at four special k-points. A line's energy is its level, plus the cost in total energy of the whole hole in the same functional, plus one constant for each method, which puts crystalline ZnO's highest peak at 537.6 eV, the median of seven published spectra, which span 1.1 eV. Lines are Gaussians, 1 eV wide at half height, and there are no vibrations or excitations of a second electron. Everything is for 528 to 548 eV. The edge is where the cross-section first reaches 0.25 Mb, the mean energy is weighted by it, and a peak is a maximum that stands out by 3% of the highest. An initial-state shift is the depth of r²SCAN's 1s level with no hole, less the mean in the perfect cell. For that, the levels of the half of the atoms that lie furthest from the defect are aligned with the perfect cell's. The O is the hydroxyl's, or at a vacancy the one within 4 Å whose level the vacancy changes most, up or down. It's compared with the O at the same site of the perfect film. A film's spectrum would be the mean over all its O. The initial-state shifts aren't corrected for the charged defect's periodic images or background. In, Ga and Zn count as bonded to O within 2.65, 2.35 and 2.5 Å, and to H within 2.45, 2.2 and 2.25, and H to O within 1.3.", "film's_making": "The film is modelled by 8 cubic, periodic and stoichiometric cells of 171 atoms, with no surface and no hydrogen of their own. A learned potential cooled each from a melt, at 10 K/ps from 1,900 to 700 K, at no pressure. r²SCAN relaxed the cells to zero pressure, though a cube keeps a shear stress of about 1 GPa, and aged them: it put a vacancy (neutral, and +2) or a proton at each O, or a hydride beside each metal atom, relaxed, undid that and relaxed again, and kept any form that was over 0.04 eV lower with no O–O or metal–metal bond. A wider search can still find lower ones. A sputtered or ALD film isn't made so, and its structure may differ.", "known_errors": "At three sites in r²SCAN with a whole hole, a 3×3×3 mesh in place of the four k-points changed the cross-section by 1% on average, and moved the edge and peaks by at most 0.1 eV, though a faint peak can come or go. No larger cell was tried, and no second code has repeated a spectrum.", "lab_check": "Six measured peaks of crystalline β-Ga₂O₃, In₂O₃ and Mg(OH)₂ were compared with our nearest ones. On the scale that we had fixed beforehand, from the highest peaks of ZnO and MgO, r²SCAN's with a whole hole were 1.0 eV off on average, or 30% of the peaks' spacing, which misses our bar of 15%. That matched different peaks of MgO, so after seeing the spectra we set the scale here on ZnO alone. On it the miss is 0.5 eV (15%) with a whole hole in either functional, which is no fresh test. Half a hole does as well on the oxides, but gives no separate first peak in the hydroxide. The heights weren't checked, and we found no measured spectrum of a film like these or of a defect.", "series": "O K edges: added H atoms in amorphous In–Ga–Zn oxide (In:Ga:Zn = 2:1:1)", "cell": {"name": "cell 5, site 146", "atoms_with_no_defect": "In36 Ga18 Zn18 O99", "side_Å": 13.19, "film's_density_g/cm³": 6.1}, "charge": "+1", "hydrogen_is": "a hydroxyl", "atoms_within_4_Å_of_the_defect_or_described_below,_by_their_numbers_in_this_cell,_xyz_in_Å": "H 171: 0.00 0.00 0.00; O 75: -0.59 0.54 0.54; O 141: -0.90 -2.20 0.30; Ga 51: -1.03 2.29 -0.04; O 113: 1.85 1.81 -0.13; In 29: -1.86 -0.87 1.69; In 11: 1.40 1.72 1.95; O 146: 1.96 -0.17 2.61; In 19: -2.23 -1.97 -1.42; O 109: -0.22 3.07 1.40; O 134: -2.83 -0.06 -2.09; Zn 65: 3.30 0.85 -0.92; O 117: -2.83 2.23 0.05; O 168: -3.46 -1.24 0.31; O 135: -0.73 -1.17 3.44; O 160: -0.46 3.45 -1.37; Ga 37: -0.12 -3.71 1.03; Ga 42: 1.09 -1.53 3.41", "O": "atom 75", "is": "a hydroxyl's O", "neighbours_(and_how_many_O_each_metal_has)": "Ga at 1.89 Å (4 O), In at 2.22 Å (6 O); H at 0.966 Å", "from_the_defect_Å": 0.97, "in_the_perfect_film": "Ga at 1.83 Å (4 O), In at 2.10 Å (6 O), In at 2.21 Å (6 O)", "moved_from_there_Å": 0.35, "initial-state_shift_in_r²SCAN_eV": 1.44, "of_which_the_change_from_the_perfect_film_eV": 1.67, "absorption_in_the_perfect_film": {"cross-section_in_Mb_at_every_0.5_eV_from_528_eV": {"r²SCAN, whole hole": "0.00 0.00 0.00 0.00 0.00 0.02 0.07 0.16 0.30 0.61 1.03 1.27 1.17 0.81 0.61 0.59 0.55 0.58 0.64 0.64 0.65 0.67 0.66 0.63 0.59 0.51 0.47 0.51 0.48 0.40 0.36 0.33 0.30 0.27 0.28 0.33 0.35 0.34 0.35 0.37 0.38", "r²SCAN, half a hole": "0.00 0.00 0.00 0.00 0.01 0.04 0.09 0.15 0.27 0.46 0.73 1.13 1.39 1.14 0.85 0.68 0.64 0.72 0.74 0.73 0.75 0.78 0.79 0.83 0.78 0.68 0.68 0.67 0.58 0.50 0.45 0.39 0.33 0.32 0.36 0.37 0.37 0.38 0.40 0.42 0.39", "LAK, whole hole": "0.00 0.00 0.00 0.00 0.01 0.03 0.09 0.18 0.36 0.72 1.06 1.19 1.06 0.77 0.64 0.60 0.55 0.56 0.59 0.60 0.62 0.63 0.62 0.58 0.55 0.49 0.47 0.51 0.48 0.39 0.34 0.31 0.28 0.26 0.29 0.33 0.34 0.34 0.35 0.37 0.37"}, "peaks_in_eV_(and_Mb)": {"r²SCAN, whole hole": "533.6 (1.28), 538.6 (0.67), 541.6 (0.51)", "r²SCAN, half a hole": "534.0 (1.39), 539.6 (0.83)", "LAK, whole hole": "533.5 (1.19), 538.6 (0.63), 541.6 (0.51)"}, "edge_eV": {"r²SCAN, whole hole": 531.86, "r²SCAN, half a hole": 531.93, "LAK, whole hole": 531.74}, "mean_energy_eV": {"r²SCAN, whole hole": 538.33, "r²SCAN, half a hole": 538.59, "LAK, whole hole": 538.25}}, "absorption_with_the_defect": {"cross-section_in_Mb_at_every_0.5_eV_from_528_eV": {"r²SCAN, whole hole": "0.00 0.00 0.00 0.00 0.00 0.00 0.00 0.00 0.00 0.01 0.04 0.13 0.27 0.55 1.23 1.84 1.81 1.36 0.81 0.54 0.52 0.55 0.60 0.68 0.70 0.70 0.73 0.67 0.56 0.53 0.50 0.49 0.48 0.44 0.39 0.37 0.36 0.36 0.37 0.39 0.43", "r²SCAN, half a hole": "0.00 0.00 0.00 0.00 0.00 0.00 0.00 0.00 0.00 0.01 0.04 0.08 0.15 0.33 0.66 1.01 1.26 1.35 1.20 0.93 0.77 0.72 0.79 0.82 0.81 0.86 0.89 0.80 0.76 0.73 0.70 0.69 0.61 0.53 0.47 0.44 0.43 0.42 0.42 0.47 0.51", "LAK, whole hole": "0.00 0.00 0.00 0.00 0.00 0.00 0.00 0.00 0.00 0.02 0.10 0.22 0.35 0.70 1.45 1.80 1.46 1.01 0.68 0.61 0.62 0.57 0.57 0.62 0.65 0.66 0.70 0.65 0.54 0.52 0.51 0.49 0.48 0.44 0.39 0.36 0.36 0.36 0.37 0.38 0.42"}, "peaks_in_eV_(and_Mb)": {"r²SCAN, whole hole": "535.7 (1.91), 541.0 (0.73)", "r²SCAN, half a hole": "536.4 (1.35), 540.8 (0.90)", "LAK, whole hole": "535.4 (1.81), 541.1 (0.70)"}, "edge_eV": {"r²SCAN, whole hole": 533.95, "r²SCAN, half a hole": 534.32, "LAK, whole hole": 533.63}, "mean_energy_eV": {"r²SCAN, whole hole": 539.4, "r²SCAN, half a hole": 540.15, "LAK, whole hole": 539.35}}, "change_from_the_perfect_film_eV": {"edge": {"r²SCAN, whole hole": 2.08, "r²SCAN, half a hole": 2.39, "LAK, whole hole": 1.89}, "mean energy": {"r²SCAN, whole hole": 1.07, "r²SCAN, half a hole": 1.56, "LAK, whole hole": 1.09}}, "run_times": ["r²SCAN ground state, with core levels and field gradients, in VASP, 2 runs (171 to 172 atoms): 617 to 950 s each on 16 vCPUs (AMD EPYC, Intel Xeon).", "r²SCAN single point with a core hole, and its absorption at that density, in VASP, 2 runs (171 to 172 atoms): 2,418 to 2,561 s each on 16 vCPUs (Intel Xeon).", "r²SCAN single point with half a core hole, and its absorption at that density, in VASP, 2 runs (171 to 172 atoms): 2,432 to 2,679 s each on 16 vCPUs (AMD EPYC, Intel Xeon).", "LAK single point with a core hole, and its absorption at that density, in VASP, 2 runs (171 to 172 atoms): 2,134 to 2,706 s each on 16 vCPUs (AMD EPYC, Intel Xeon).", "LAK ground state, with core levels and field gradients, in VASP, 2 runs (171 to 172 atoms): 784 to 890 s each on 16 vCPUs (Intel Xeon)."]}